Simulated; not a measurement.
{"formula": "Ba3SrSb2O9", "space_group": "P-1", "property": "point defect", "of": {"defect": "Sr on Ba's site", "site": ["Ba", "2i", 0.0115, 1.005, 0.2498]}, "method": {"name": "HSE06 supercell at one k-point, with the atoms held where r²SCAN left them after a search in PBEsol, and corrected for its size", "program": "VASP 6.6.1, with our DFT code for the band gap and the permittivities, and pydefect 0.10.1 for the correction"}, "notes": ["An electron that might trap itself beside it wasn't sought.", "The remaining notes are on the crystal's structure and ground state.", "The gap in r²SCAN is typically 20 to 30% too narrow, by our tests."], "caution": "Some of these results are doubtful; see the notes after them.", "values": {"stable_charges": null, "transition_levels": null}, "structure": {"cell": {"a": 6.114, "b": 6.118, "c": 15.173, "alpha": 90.17, "beta": 91.99, "gamma": 119.79}, "sites": [["Ba", "2i", 0.0115, 1.005, 0.2498], ["Ba", "2i", 0.3087, 0.6465, 0.9067], ["Ba", "2i", 0.3567, 0.6781, 0.5976], ["Sr", "1a", 0, 0, 0], ["Sr", "1b", 0, 0, 0.5], ["Sb", "2i", 0.3087, 0.6493, 0.344], ["Sb", "2i", 0.3591, 0.6874, 0.1562], ["O", "2i", 0.0542, 0.5641, 0.2346], ["O", "2i", 0.0815, 0.327, 0.3939], ["O", "2i", 0.1761, 0.8421, 0.3981], ["O", "2i", 0.1774, 0.3999, 0.0767], ["O", "2i", 0.2756, 0.908, 0.0906], ["O", "2i", 0.3131, 0.1996, 0.891], ["O", "2i", 0.4151, 0.2602, 0.5713], ["O", "2i", 0.4378, 0.486, 0.2544], ["O", "2i", 0.5151, 0.9468, 0.2612]], "relaxed_in": "r²SCAN", "starting_structure": "a measured one from the Crystallography Open Database"}, "ground_state": {"method": "r²SCAN", "program": "our DFT code", "energy_above_hull_meV_per_atom": 0, "magnetic_order": "none"}, "notes_on_the_results": {"notes": ["Charges from +2 to −2 were calculated, in a supercell of 90 atoms whose images lie 10.6 Å apart. There, at one mean-value k-point, away from Γ, VASP relaxed 20 defect structures with PBEsol, and then, with r²SCAN, the best at each charge that the defect held. A relaxation stops, often at its first step in the second functional, once it is predicted to gain under 4 meV more in the first or 8 meV in the second, and that gain is counted. One that runs out of steps may have up to 50 meV left. The size correction (after Kumagai and Oba) uses a static permittivity of 16 to 28 by axis. Of three sites it is on the one that is lowest at a charge of 0, by 0.10 and 0.15 eV in PBEsol. Its other charges were started only there, and on another site its levels may differ.", "VASP then ran HSE06 on five of the defect's structures and on the perfect cell, with the atoms held. Those are the states that were stable in r²SCAN or might become so, and the hybrid hasn't tested any other charge. The valence-band top is the perfect cell's highest level, moved by r²SCAN's step from its k-point to the true top, and the gap of 5.1 eV is HSE06's by our DFT code. These values leave out spin–orbit coupling, which hardly changes the ground state's gap.", "Its levels in HSE06 aren't settled, since the study in r²SCAN, with self-interaction taken out, traps a hole on it, and the hybrid binds it less than that study does, and by under 0.6 eV if at all, on a structure from that study.", "Counting from the valence-band top, the study from r²SCAN's energies, in the same gap, has (+1/0) at 1.00 eV; (0/−2) at 4.44 eV. That study's energy at a charge of +1 isn't plain r²SCAN's, whose self-interaction tends to spread a carrier. The trapped hole's energy is taken from its orbital, as calculated in the same structure without that carrier. Not all of that study's levels are settled.", "These further numbers aren't settled. By HSE06's own states, at +2, +1, 0, −1 and −2, the metastable (+1/0) lies 0.54 eV above the valence-band top, (+2/0) lies 0.57 eV above the valence-band top and (0/−2) lies 0.68 eV below the conduction-band bottom."], "on_the_method": {"known_error": "This sort of defect wasn't checked systematically, but donors' levels deeper than 0.1 eV were 0.3 eV from measured ones on average, and anion vacancies' 0.5 eV."}}, "run_times": {"this_property": ["Our DFT code, r²SCAN single point (30 atoms, 24 k-points): 8 s on 16 vCPUs (Intel Xeon).", "Our DFT code, HSE06 single point with band energies (30 atoms, 12 k-points, bands at 4 k-points): 5.0 min on 16 vCPUs (Intel Xeon).", "Our DFT code, r²SCAN single point with band energies (30 atoms, 50 k-points, bands at 4 k-points): 22 s on 16 vCPUs (Intel Xeon).", "Our DFT code, r²SCAN DFPT Γ-point phonons, permittivity and Born charges with their ground state (30 atoms, 24 k-points, further k-points of its own for the field's response): 2.7 min on 16 vCPUs (AMD EPYC).", "pydefect, finite-size charge corrections, 31 runs: 2 to 7 s each on 4 vCPUs, summing to 80 s.", "Its runs, timed or not, include those on the perfect crystal, and the semilocal search for the defect's structures."]}}